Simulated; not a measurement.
{"formula": "BaSrBiMgO6", "space_group": "F-43m", "property": "Bader charges", "method": {"name": "r²SCAN, with Bader's analysis of the density", "program": "our DFT code", "known_error": "In our tests on over 100 crystals, our DFT code's and VASP's mean charges of an element differed by 0.01 e in the median, and by about 0.3 e at most, in perchlorates, where our DFT code's match a calculation with all the electrons."}, "notes": ["A Bader charge is not an oxidation state: in a salt it's usually smaller, and in an alloy it also counts how the atoms share the space.", "Our own script averages the atoms' charges, and gives any maximum of the density on a bond between two like atoms of a non-metal or metalloid to those atoms.", "Electrons between the atoms, as in an electride, count as an atom's unless the density has a maximum there.", "The values leave out spin–orbit coupling.", "The remaining notes are on the crystal's structure and ground state.", "r²SCAN can give a metal moments that are too large, or that the real one lacks, and can choose the wrong order."], "caution": "The crystal's structure or ground state is in some doubt; see the notes after the results.", "values": {"mean_charges_e": {"Ba": 1.59, "Sr": 1.66, "Bi": 2.62, "Mg": 1.77, "O": -1.27}, "mean_basin_volumes_Å3": {"Ba": 21.9, "Sr": 17.6, "Bi": 11.6, "Mg": 4.5, "O": 14.2}}, "structure": {"cell": {"a": 8.257}, "sites": [["Ba", "4a", 0, 0, 0], ["Sr", "4b", 0.5, 0.5, 0.5], ["Bi", "4c", 0.25, 0.25, 0.25], ["Mg", "4d", 0.75, 0.75, 0.75], ["O", "24g", 0.5012, 0.25, 0.25]], "relaxed_in": "r²SCAN", "starting_structure": "a calculated one from the Alexandria database"}, "ground_state": {"method": "r²SCAN", "program": "our DFT code", "energy_above_hull_meV_per_atom": 94, "magnetic_order": "ferromagnetic"}, "notes_on_the_results": {"notes": ["The remaining notes are on the crystal's structure and ground state.", "The crystal's carriers and moments are those of holes in its anions' p bands. A functional without exact exchange spreads such holes too far, and so can a hybrid on the same symmetric structure. A real crystal would probably trap them, on single anions or in bonds between two, and not be a magnetic metal."]}, "run_times": {"this_property": ["Our DFT code, r²SCAN single point with Bader charges (10 atoms, 9×9×9 k-mesh, spin-polarised): 53 s on 4 vCPUs (Intel Xeon)."]}}